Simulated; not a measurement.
{"formula": "Sc6Zn5Ga", "space_group": "Cmmm", "property": "orbital make-up of the electronic states", "method": {"name": "r²SCAN, with Löwdin's projections of the states", "program": "our DFT code", "known_error": "In our tests on 61 crystals, our DFT code and VASP agreed within 0.05 eV on a centre and 1 point on a share nine times in ten, but another choice of orbitals often changes a share by 10 to 60% of itself, and typically moves a centre by 0.1 eV, or by 0.3 for an early metal's d and 0.7 for a metal's p."}, "notes": ["Our DFT code projects the states on free atoms' orbitals, made orthogonal by Löwdin's method, and our own script averages over energy, so counts and shares are approximate.", "A shell's centre is the mean energy of the middle 80% of its filled states, over all its element's atoms, and its marks are the means around their 10% and 90% points. Its count includes its share of the bonds, so a formally empty shell has one too.", "In our tests against measurement (in arXiv:1505.05245 and arXiv:2007.11150), r²SCAN put the d states of Zn and Cd 1.6 to 3.2 eV too high.", "Energies are from the Fermi level, and states are counted down to −17 eV. A shell may have gaps between its marks, so its centre is a mean and needn't be a level. Weight in a distant band can pull a mark far out, and the centre too.", "Densities of states are of both spins, and are converged to about 5%, except beside narrow peaks and in dips. Those at the Fermi level are averaged over about 0.1 eV, so beside a steep edge they take in its tail.", "The rest of the states lies in shells that aren't named, such as most elements' outer s, or in no orbital, as between the atoms. Most metals' empty p shells aren't projected on, so their neighbours' counts and shares take in part of that weight.", "The d shell of Sc is wide enough to take in part of the neighbours' states, so its weight in the filled states and at the Fermi level can be too high."], "structure": {"cell": {"a": 4.713, "b": 14.148, "c": 6.654}, "sites": [["Sc", "4k", 0, 0, 0.2497], ["Sc", "8n", 0, 0.3332, 0.2487], ["Zn", "2b", 0.5, 0, 0], ["Zn", "4i", 0, 0.1662, 0], ["Zn", "4j", 0, 0.1703, 0.5], ["Ga", "2c", 0.5, 0, 0.5]], "relaxed_in": "r²SCAN", "starting_structure": "a guess, made by putting other elements into another crystal's structure, and relaxing or resizing it with learned potentials"}, "values": {"filled_shells": {"Sc 3d": {"electrons_per_atom": 2.1, "centre_eV": -1.63, "lower_mark_eV": -4.9, "upper_mark_eV": -0.2}, "Zn 3d": {"electrons_per_atom": 9.9, "centre_eV": -7.28, "lower_mark_eV": -7.4, "upper_mark_eV": -7.1}, "Ga 4s": {"electrons_per_atom": 1.3, "centre_eV": -6.58, "lower_mark_eV": -8.0, "upper_mark_eV": -4.0}, "Ga 4p": {"electrons_per_atom": 3.0, "centre_eV": -2.25, "lower_mark_eV": -5.2, "upper_mark_eV": -0.7}}, "states_at_the_fermi_level_per_eV_per_atom": 0.75, "mean_states_per_eV_per_atom_in_ranges_from_the_fermi_level": {"−1.5 to 0 eV": 0.62, "−0.3 to 0 eV": 0.66, "0 to 0.3 eV": 0.79, "0 to 1.5 eV": 0.82}, "shares_at_the_fermi_level_percent": {"Sc 3d": 81, "Ga 4p": 2, "Zn 3d": 1, "the rest": 15}, "states_at_the_fermi_level_per_eV_per_atom_of_its_element": {"Sc 3d": 1.21, "Zn 3d": 0.022, "Ga 4s": 0.012, "Ga 4p": 0.22}}, "ground_state": {"method": "r²SCAN", "program": "our DFT code", "energy_above_hull_meV_per_atom": 0, "magnetic_order": "none"}, "notes_on_the_results": {"notes": ["Within 1.5 eV of the Fermi level the density of states, per eV and atom and averaged over about 0.1 eV, is highest (1.30) at +1.30 eV. Within 1.5 eV of the Fermi level it is lowest (0.28) at +0.70 eV."]}, "run_times": {"this_property": ["Our DFT code, r²SCAN single point with density of states (12 atoms, 384 k-points, 2,250-point k-mesh for the density of states): 54 s on 16 vCPUs (AMD EPYC)."]}}